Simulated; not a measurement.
{"formula": "Mg30ZnCrO32", "space_group": "P4/mmm", "property": "orbital make-up of the electronic states", "method": {"name": "r²SCAN+U (U = 1 eV on Cr), with Löwdin's projections of the states", "program": "our DFT code", "known_error": "In our tests on eleven compounds of Cr to Ni, VASP's U, which acts on other orbitals than our DFT code's, gave the d states 1 to 9 points more of the valence edge, in one made the lowest empty state another band's, and moved the d states' centre up by up to 0.4 eV and the anion's p down by up to 0.6 in the five where those were compared, while another choice of orbitals often changes a share by 10 to 60% of itself."}, "notes": ["Our DFT code projects the states on free atoms' orbitals, made orthogonal by Löwdin's method, and our own script averages over energy, so counts and shares are approximate.", "A shell's centre is the mean energy of the middle 80% of its filled states, over all its element's atoms, and its marks are the means around their 10% and 90% points. Its count includes its share of the bonds, so a formally empty shell has one too.", "What a shell has below the lowest energy that is counted, as in the 2s bands of N, O and F, is left out, so its count can be short.", "In our tests against measurement (in arXiv:1505.05245 and arXiv:2007.11150), r²SCAN put the d states of Zn and Cd 1.6 to 3.2 eV too high.", "Energies are from the valence-band top, and states are counted down to −12 eV, or −17 for Zn 3d. A shell may have gaps between its marks, so its centre is a mean and needn't be a level. Weight in a distant band can pull a mark far out, and the centre too.", "The U lowers the filled states of the shell that it acts on and raises the empty ones, so these figures depend on its size.", "The shares of the highest filled and the lowest empty state are means over any states that are degenerate with them. Those within 0.3 eV can differ, since a flatter band nearby can outweigh that state.", "The rest of the states lies in shells that aren't named, such as most elements' outer s, or in no orbital, as between the atoms. Most metals' empty p shells aren't projected on, so their neighbours' counts and shares take in part of that weight.", "The remaining notes are on the crystal's structure and ground state.", "In our tests on oxides, the gap in r²SCAN with a U missed measured ones by 0.5 eV on average, and was about as often too wide as too narrow.", "r²SCAN+U can choose the wrong magnetic order, or give one to a crystal that really has none."], "caution": "The crystal's structure or ground state is in some doubt; see the notes after the results.", "values": {"filled_shells": {"Zn 3d": {"electrons_per_atom": 9.9, "centre_eV": -7.44, "lower_mark_eV": -8.3, "upper_mark_eV": -4.9}, "Cr 3d": {"electrons_per_atom": 4.5, "centre_eV": -2.72, "lower_mark_eV": -6.9, "upper_mark_eV": -0.2}, "O 2p": {"electrons_per_atom": 5.5, "centre_eV": -5.61, "lower_mark_eV": -7.6, "upper_mark_eV": -4.3}}, "shares_within_0.3_eV_of_the_valence_band_top_percent": {"Cr 3d": 69, "O 2p": 22, "Zn 3d": 1, "the rest": 9}, "shares_within_0.3_eV_of_the_conduction_band_bottom_percent": {"Cr 3d": 73, "O 2p": 16, "the rest": 11}, "shares_of_the_highest_filled_state_percent": {"Cr 3d": 73, "O 2p": 21, "the rest": 6}, "shares_of_the_lowest_empty_state_percent": {"Cr 3d": 74, "O 2p": 16, "the rest": 9}, "other_spins_edge_below_the_valence_band_top_eV": 3.31, "other_spins_edge_above_the_conduction_band_bottom_eV": 0.12, "top_and_bottom_have_opposite_spins": false}, "structure": {"cell": {"a": 8.41, "c": 8.468}, "sites": [["Mg", "1a", 0, 0, 0], ["Mg", "1b", 0, 0, 0.5], ["Mg", "2e", 0, 0.5, 0.5], ["Mg", "2f", 0, 0.5, 0], ["Mg", "4j", 0.25, 0.25, 0], ["Mg", "4k", 0.2496, 0.2496, 0.5], ["Mg", "8s", 0.2502, 0, 0.2497], ["Mg", "8t", 0.2503, 0.5, 0.2474], ["Zn", "1c", 0.5, 0.5, 0], ["Cr", "1d", 0.5, 0.5, 0.5], ["O", "2g", 0, 0, 0.2506], ["O", "2h", 0.5, 0.5, 0.2357], ["O", "4i", 0, 0.5, 0.2516], ["O", "4l", 0.2491, 0, 0], ["O", "4m", 0.2502, 0, 0.5], ["O", "4n", 0.2426, 0.5, 0], ["O", "4o", 0.2506, 0.5, 0.5], ["O", "8r", 0.2503, 0.2503, 0.2503]], "relaxed_in": "r²SCAN+U (U = 1 eV on Cr)", "starting_structure": "a calculated one from the Materials Project"}, "ground_state": {"method": "r²SCAN+U", "program": "our DFT code", "energy_above_hull_meV_per_atom": 27, "magnetic_order": "ferromagnetic", "kind_of_order_is_decided_in_this_method": false}, "notes_on_the_results": {"notes": ["The remaining notes are on the crystal's structure and ground state.", "The magnetic order is undecided, since the lowest states are too close to rank with confidence. The spins lie 8.4 Å or more apart and hardly couple, so they would be paramagnetic at all but the lowest temperatures.", "The electrons with a U may settle in several states, and this is the lowest that a search found in this cell."]}, "run_times": {"this_property": ["Our DFT code, r²SCAN+U single point with density of states (64 atoms, 3×3×3 k-mesh, 7×7×7 k-mesh for the density of states, spin-polarised): 2.1 min on 16 vCPUs (AMD EPYC)."]}}